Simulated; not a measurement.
{"material": "amorphous Ge₅Se₅₀Te₄₅", "nominal_atomic_percent": {"Ge": 5.0, "Se": 50.0, "Te": 45.0}, "how_its_cells_were_made": "A learned potential (a NEP) cooled 6 melts of about 100 atoms (starting temperature 1200 K) at 0.7 K/ps, under 0.3 GPa, and another, PET-MAD, annealed them. VASP, in r²SCAN+rVV10 without spin, then relaxed each glass's atoms and volume at 0 K. The melts were cooled under a load, which was chosen to bring six trial glasses near their measured densities. So fast a quench leaves more disorder than a real glass has, and the composition may really crystallise or unmix.", "cell": "Number 1 of 5. One cell's values scatter about the glass's.", "atoms_in_the_cell": {"Ge": 5, "Se": 50, "Te": 45}, "structure": {"method": "A learned potential's quench, last relaxed in r²SCAN+rVV10 by our DFT code.", "cubic_cell_side_angstrom": 14.92, "positions_angstrom": {"Ge": [[5.4, 13.96, 1.28], [8.86, 4.08, 12.47], [8.79, 1.18, 11.42], [14.5, 14.11, 10.41], [2.7, 12.8, 3.42]], "Se": [[2.59, 11.69, 5.55], [10.52, 8.74, 9.66], [7.09, 4.28, 14.01], [8.18, 6.11, 5.35], [7.28, 2.41, 4.58], [0.21, 4.09, 3.74], [1.14, 5.74, 9.44], [12.43, 9.98, 0.29], [10.93, 5.02, 8.01], [6.44, 11.87, 1.77], [12.55, 9.94, 7.15], [3.82, 13.81, 14.39], [3.03, 11.27, 1.6], [8.13, 10.22, 7.39], [12.16, 2.37, 4.92], [5.49, 9.59, 4.69], [4.36, 14.49, 3.37], [10.36, 2.29, 12.82], [4.96, 7.81, 1.55], [12.77, 12.69, 9.5], [14.46, 7.46, 0.13], [1.33, 12.88, 11.48], [11.49, 5.94, 2.97], [10.57, 2.51, 1.38], [3.65, 10.66, 12.37], [13.19, 0.61, 11.77], [7.52, 13.84, 6.59], [4.61, 13.76, 9.36], [0.73, 9.66, 9.73], [6.88, 0.86, 0.98], [9.95, 6.14, 12.2], [1.66, 2.48, 2.89], [7.73, 14.24, 12.3], [12.8, 6.07, 4.91], [10.55, 9.7, 3.67], [12.6, 1.46, 1.27], [6.77, 6.61, 10.35], [1.85, 5.03, 12.7], [0.54, 13.79, 3.42], [4.07, 4.59, 12.02], [2.64, 8.0, 6.76], [11.49, 6.86, 6.74], [9.88, 0.35, 9.45], [4.12, 2.78, 14.9], [4.88, 11.4, 6.03], [6.68, 8.21, 12.08], [10.46, 3.36, 3.71], [14.79, 1.72, 13.12], [7.51, 3.12, 10.74], [8.91, 7.91, 0.38]], "Te": [[0.37, 3.61, 11.08], [13.55, 11.26, 5.17], [8.26, 2.12, 6.86], [2.87, 8.28, 12.56], [14.7, 12.87, 14.42], [12.47, 8.48, 2.5], [4.82, 4.39, 7.31], [1.72, 3.52, 0.41], [0.56, 4.59, 7.18], [4.24, 6.11, 9.9], [9.14, 11.99, 5.85], [12.14, 13.95, 2.41], [11.93, 9.24, 11.75], [5.99, 10.39, 10.98], [5.04, 7.42, 6.07], [4.74, 2.77, 4.98], [9.58, 14.47, 3.0], [2.54, 7.52, 0.44], [0.62, 0.07, 1.16], [8.27, 4.98, 7.48], [14.26, 8.26, 8.12], [8.33, 8.73, 2.68], [0.57, 10.79, 1.09], [5.67, 5.56, 2.46], [13.35, 5.23, 14.49], [2.06, 5.98, 3.31], [4.45, 0.43, 7.16], [12.43, 5.33, 11.92], [7.69, 13.86, 9.22], [10.65, 11.78, 0.58], [11.1, 0.23, 6.09], [8.85, 14.41, 0.17], [13.5, 13.77, 6.39], [8.97, 10.16, 13.8], [0.02, 8.74, 12.06], [11.89, 12.03, 11.83], [6.39, 11.11, 14.2], [2.43, 12.46, 9.17], [8.11, 4.97, 1.33], [4.21, 1.03, 13.07], [1.46, 8.3, 4.5], [13.91, 2.57, 8.1], [3.27, 2.36, 8.7], [0.89, 0.33, 8.4], [9.09, 10.96, 9.65]]}}, "density": {"method": "The volume that VASP's r²SCAN+rVV10 gave after the learned potential's quench.", "known_error": "It was about 4% under the measured density in 32 chalcogenide glasses and films.", "g_per_cm3": 5.03}, "thermal_conductivity": {"method": "Calculated by the harmonic theory of Allen and Feldman, in r²SCAN+rVV10 without spin, by our plane-wave PAW DFT code. That relaxed the cell's atoms again at its volume, to 0.003 eV/Å, and found its force constants by perturbation theory, at 300 eV and Γ. They were interpolated to 4×4×4 wavevectors, with the long-ranged forces of the Born charges. A mode's diffusivity sums its couplings to the others by the heat flux, and we gave that sum's delta function a Gaussian's standard deviation of 0.3 meV, which is four spacings of the lower half of the modes. The modes have Bose–Einstein statistics, and the structure is frozen at every temperature. Anharmonicity, the long free paths of sound waves, any electrons' heat and a film's interfaces are left out.", "known_error": "It usually reads low, and it failed its check on changes. For about 35 chalcogenide glasses and films at room temperature, it gave a median of about 0.75 of the measured value, and 0.6 to 1.15 for eight in ten. Most bulk selenides read about 0.7, as did Ge₂Sb₂Te₅, the best-measured film, while one laboratory's films and two Te-rich glasses mostly read high. It followed the changes among bulk Ge–Ga–Se glasses, but among like tellurides it did worse than assuming none. Other temperatures are unchecked, and many such glasses soften or crystallise below 600 K.", "cautions": ["Some of these results are doubtful; see the notes after them."], "at_300_k_w_per_m_k": 0.132, "along_x_y_and_z_at_300_k_w_per_m_k": [0.135, 0.145, 0.115], "by_temperature_w_per_m_k": {"100 K": 0.125, "150 K": 0.129, "200 K": 0.13, "250 K": 0.131, "300 K": 0.132, "400 K": 0.132, "500 K": 0.132, "600 K": 0.132}, "notes_on_the_results": {"cautions": ["In this cell, some interpolated modes away from Γ are imaginary, and are left out."]}}, "dielectric_response": {"method": "Perturbation theory in r²SCAN+rVV10 by our DFT code, on one shifted k-point, with the ions' part from the harmonic modes at Γ. One soft mode can dominate that part in a cell.", "known_error": "These weren't checked against measurements, and defect levels in a quenched cell's gap can inflate them. In 99 chalcogenide cells the electronic constant was a median 6% above that of a method in VASP, and the static one 9%. In this cell, the program warned that the k-points may be too few for this response.", "electronic_dielectric_constant": 14.9, "static_dielectric_constant": 34.9, "mean_born_charges_e": {"Ge": 2.65, "Se": -0.93, "Te": 0.74}}, "notes_on_the_results": {"remarks": ["One melt gave no relaxation. The relaxation stalled."]}, "run_times": ["r²SCAN+rVV10 relaxation, perturbation theory with a field and Allen–Feldman sums in our DFT code (100 atoms): 3,150 s on 16 vCPUs (AMD EPYC)."]}